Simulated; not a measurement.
{"property": "core-level binding energies and their shifts (XPS)", "surface": "bare β-Ga₂O₃(010)", "species": "Hf(NMe2)4 (tetrakis(dimethylamido)hafnium), adsorbed whole. Its Hf is bonded to 2 O of the surface; 3 of its N are each bonded to 1 Ga of the surface. Within the slab 1 Ga–O bond opened.", "structure_from": "r²SCAN+rVV10 in our DFT code relaxed it, after a search with a learned potential. It's the lowest structure found in which the adsorbate stays whole, and its reactions, which may lead lower, weren't searched for. In that functional it lies at -5.63 eV from the clean slab and the free adsorbate.", "series": ["Core levels after adsorption of compounds of Hf on bare β-Ga₂O₃(010), changing the ligands", "Core levels after adsorption of the compounds M(NMe2)4 on bare β-Ga₂O₃(010), changing the central atom M", "Core levels after adsorption of Hf(NMe2)4 on bare oxides, changing the oxide", "Core levels after adsorption of Hf(NMe2)4 on β-Ga₂O₃(010), changing how the surface is ended"], "slab": "The slab was cut from the bulk crystal, with 6 planes, of which the lowest 2 are held. Its back is bare and relaxed. Here its cell has 48 Ga, 72 O, Hf, 8 C, 4 N and 24 H in all, on 1.37 nm², which makes 0.73 of the added species per nm². The clean face is metastable, as a rearranged form of a slab of 120 atoms lies about 1.2 eV lower in r²SCAN+rVV10.", "definition": "A binding energy is the energy that takes one electron out of that atom's core shell, with the other electrons relaxed and the nuclei held, as in the main line of an X-ray photoelectron spectrum (XPS). It counts from the clean face's vacuum level, with the substrate's own lines held where they are on the clean face, as spectra are aligned in practice. A measured spectrum counts from the sample's Fermi level, and so lies several eV lower, so it's the distances between the lines here, the substrate's included, that compare with one. A shift is this line less the other, so that a positive one is a higher binding energy. Its initial-state part is the change in the depth of the shell's Kohn–Sham level without a hole, and its final-state part is the rest, which is negative where the hole is better screened. Satellites, multiplets and vibrations are left out.", "method": "Plane-wave PAW DFT in VASP 6.6.1, in r²SCAN, HSE06 and PBEsol, all on that one structure, with a cutoff of 450 eV, real-space projectors, Gaussian smearing of 0.05 eV, the Γ point, and the Coulomb kernel cut off across the vacuum. The PAW files are Ga_d, O, Hf_sv_GW, C, N_GW and H. Each energy is the difference of two self-consistent total energies, with and without the hole (ΔSCF). The hole is spherical and has no spin, and the rest of the core is frozen. The runs have no spin. The electron leaves the slab. Our own classical correction turns the thin slab, with a hole in every cell, into a thick solid with one hole. It treats the hole as a charge in a layered dielectric (after Komsa and Pasquarello, Phys. Rev. Lett. 110, 095505, 2013), whose permittivity is the slab's own answer to a field in r²SCAN. With a hole the bands' fillings are held, with few or no empty bands, so VASP's warnings of too few bands and of their order are expected. The energy is minimised until a step gains under 3 meV, or for at most 16 steps (twice, if those still gain over 30), in PBEsol from the ground state's orbitals, and then in each other functional from the last one's. That aims at the state which grows out of the ground state, though where the hole pulls an empty level down, electrons can drift into it. Charges are Bader's, from critic2, and count the hole's own. They're only a rough guide to a shift, since a hole makes its atom's basin swell, and the border between two atoms of one element moves easily. So a species' gain of Bader electrons overstates what the hole draws from the slab, most of all where its atom is bonded to the surface. A bond here is a distance within about 0.4 Å of the sum of two covalent radii.", "scale": "The calculation gives only differences, so each functional is made to match one measured line of each element, which no shift depends on: Hf 4f7/2 at 14.2 eV from the Fermi level in hafnium (as given by the X-Ray Data Booklet), with HSE06 made to match r²SCAN on HfCl4 gas instead; N 1s at 405.52 eV in NH3 gas (as given by Jana and Herbert, 2023); C 1s at 290.84 eV in CH4 gas (as given by Wang and Chong, 2025); Ga 2p3/2 at 1116.4 eV from the Fermi level in gallium (as given by the X-Ray Data Booklet), with HSE06 made to match r²SCAN on GaMe3 gas instead; O 1s at 539.9 eV in H2O gas (as given by Ozaki et al., 2016). ", "known_errors": "Our lab check was on OH, water and small molecules on oxides, half of them on TiO₂. r²SCAN missed 14 measured shifts between two lines of one element in one sample by 0.30 eV on average, or 11% of their mean size (HSE06 by 0.31 eV and PBEsol by 0.29 eV), and by 1.1 at most, and had the right sign in 14 of the 14 of 0.2 eV or more. It missed 4 distances between lines of unlike elements by 0.34 eV on average, or 0.16% (HSE06 by 0.26 eV and PBEsol by 0.53 eV), and by 0.5 at most. That met our own marks. It had no case like this one, with such a species on this sort of substrate, so these values' errors may be larger. A transition metal's own line in a compound is less sure: r²SCAN missed 6 measured shifts of Ti, Cr, Fe and Co between gases by 0.45 eV on average, or 18% (HSE06 by 0.30 eV). The scale of Hf and Ga is set in a metallic crystal, and carries over to other materials less well. On such scales r²SCAN's binding energies of gases were off from measurements by -0.1 to +0.1 eV for Sn, -1.2 to -0.3 eV for Ti, -1.1 to -0.3 eV for Cr, +0.3 to +0.4 eV for Fe and +0.2 to +0.9 eV for Co (at most 0.3%), and no other element was tested. A distance between such a line and another element's has that error too, and shifts between like compounds should be surer. On the molecules by which we chose the PAW files, r²SCAN's shifts differed on average from those of all-electron PySCF, whose whole core relaxes, by 0.04 eV for Hf (2%; 3 molecules; 0.25 eV in the final-state part alone), 0.04 eV for N (1%; 8 molecules; 0.02 eV in the final-state part alone), 0.05 eV for C (1%; 10 molecules; 0.03 eV in the final-state part alone), 0.04 eV for Ga (2%; 4 molecules; 0.29 eV in the final-state part alone) and 0.03 eV for O (2%; 8 molecules; 0.05 eV in the final-state part alone). In tests on a few insulators and semiconductors, a line moved by 0.03 eV on average and 0.16 at most with the holes twice as far apart, at the same coverage (21 holes, in PBEsol); by 0.03 eV on average and 0.10 at most with a thicker slab (9 holes, in PBEsol); by 0.01 eV on average and 0.08 at most with a finer k-mesh (15 holes, in PBEsol); by 0.03 eV on average and 0.13 at most with a cutoff of 600 eV and exact projectors (9 holes, in r²SCAN). Between our thin slabs of one compound, the distance of the substrate's own lines from each other varies by up to about 0.4 eV (0.7 in SrTiO₃). No shift of a surface species from a free molecule was checked against measurements, and such a one also has the error of the face's vacuum level. The lines are for this coverage, and include the field of the species in the other cells. In three PBEsol tests outside metals, a quarter of the coverage moved a line by 0.14 to 0.37 eV, or 14 to 27% of the species' change to the vacuum level. A line also depends on its structure: bonds 0.02 Å shorter moved one molecule's Hf 4f by 0.22 eV.", "doubts_on_the_structure": ["It counts as whole, but has 1 Hf–N bond stretched by over 18%, and so has gone part of the way to a reaction."], "substrate": {"about": "Its own lines are of a hole on one atom near the clean slab's middle, which is only 4 Å under its outermost atoms, moved by their initial-state shifts to the mean of that element's atoms there.", "binding_energy_eV": {"Ga 2p3/2": {"r²SCAN": 1123.11, "HSE06": 1123.21, "PBEsol": 1122.89}, "O 1s": {"r²SCAN": 536.34, "HSE06": 536.29, "PBEsol": 536.42}}, "standard_deviation_of_those_atoms'_levels_in_r²SCAN_eV": {"Ga": 0.11, "O": 0.21}, "electronic_permittivity_in_the_slab's_middle_in_r²SCAN": 3.9, "change_of_the_vacuum_level_from_the_clean_face's_in_r²SCAN_eV": -1.45}, "lines": [{"line": "Hf 4f7/2", "atom": "Hf1", "which_is": "Hf in Hf(NMe2)4, bonded to 4 N, and to 2 O of the surface", "atoms_like_it_with_itself": 1, "bond_lengths_ang": {"N": [2.1, 2.22, 2.3, 2.52], "surface O": [2.05, 2.14]}, "height_over_the_clean_face's_outermost_heavy_atom_ang": 1.6, "binding_energy_eV": {"r²SCAN": 22.31, "HSE06": 22.34, "PBEsol": 21.94}, "shifts": [{"from": "free Hf(NMe2)4's Hf bonded to 4 N", "eV": {"r²SCAN": 2.11, "HSE06": 2.15, "PBEsol": 2.02}, "initial-state_part_in_r²SCAN_eV": 3.11, "final-state_part_in_r²SCAN_eV": -1.0}], "in_r²SCAN": {"bader_charge_without_and_with_the_hole_e": [2.5, 2.49], "species'_gain_of_bader_electrons_with_the_hole": 0.38, "correction_for_the_hole's_images_already_included_eV": 2.56}}, {"line": "N 1s", "atom": "N2", "which_is": "N in Hf(NMe2)4, bonded to 2 C and Hf, and to Ga of the surface", "atoms_like_it_with_itself": 2, "bond_lengths_ang": {"C": [1.47, 1.48], "Hf": [2.52], "surface Ga": [1.94]}, "height_over_the_clean_face's_outermost_heavy_atom_ang": 1.9, "binding_energy_eV": {"r²SCAN": 404.41, "HSE06": 404.49, "PBEsol": 404.58}, "shifts": [{"from": "free Hf(NMe2)4's N bonded to 2 C and Hf", "eV": {"r²SCAN": 1.45, "HSE06": 1.49, "PBEsol": 1.45}, "initial-state_part_in_r²SCAN_eV": 2.54, "final-state_part_in_r²SCAN_eV": -1.09}], "in_r²SCAN": {"bader_charge_without_and_with_the_hole_e": [-1.26, -1.19], "species'_gain_of_bader_electrons_with_the_hole": 0.28, "range_of_the_like_atoms'_initial-state_shifts_from_this_one_eV": [0.0, 0.06], "correction_for_the_hole's_images_already_included_eV": 2.53}}, {"line": "N 1s", "atom": "N3", "which_is": "N in Hf(NMe2)4, bonded to 2 C and Hf, and to Ga of the surface", "atoms_like_it_with_itself": 1, "bond_lengths_ang": {"C": [1.49, 1.5], "Hf": [2.22], "surface Ga": [2.02]}, "height_over_the_clean_face's_outermost_heavy_atom_ang": 1.7, "binding_energy_eV": {"r²SCAN": 404.85, "HSE06": 404.94, "PBEsol": 404.98}, "shifts": [{"from": "free Hf(NMe2)4's N bonded to 2 C and Hf", "eV": {"r²SCAN": 1.89, "HSE06": 1.94, "PBEsol": 1.85}, "initial-state_part_in_r²SCAN_eV": 3.0, "final-state_part_in_r²SCAN_eV": -1.11}], "in_r²SCAN": {"bader_charge_without_and_with_the_hole_e": [-1.26, -1.19], "species'_gain_of_bader_electrons_with_the_hole": 0.28, "correction_for_the_hole's_images_already_included_eV": 2.51}}, {"line": "C 1s", "atom": "C4", "which_is": "C in Hf(NMe2)4, bonded to 3 H and N", "atoms_like_it_with_itself": 8, "bond_lengths_ang": {"H": [1.09, 1.09, 1.1], "N": [1.49]}, "height_over_the_clean_face's_outermost_heavy_atom_ang": 2.2, "binding_energy_eV": {"r²SCAN": 291.41, "HSE06": 291.44, "PBEsol": 291.35}, "shifts": [{"from": "free Hf(NMe2)4's C bonded to 3 H and N (the mean of 8 such atoms, at 290.92 eV in r²SCAN, which lie from 290.85 to 290.98)", "eV": {"r²SCAN": 0.5, "HSE06": 0.5, "PBEsol": 0.46}, "initial-state_part_in_r²SCAN_eV": 1.61, "final-state_part_in_r²SCAN_eV": -1.11}], "in_r²SCAN": {"bader_charge_without_and_with_the_hole_e": [0.28, -0.82], "species'_gain_of_bader_electrons_with_the_hole": 0.16, "range_of_the_like_atoms'_initial-state_shifts_from_this_one_eV": [-0.47, 0.41], "correction_for_the_hole's_images_already_included_eV": 2.56}}, {"line": "N 1s", "atom": "N5", "which_is": "N in Hf(NMe2)4, bonded to 2 C and Hf", "atoms_like_it_with_itself": 1, "bond_lengths_ang": {"C": [1.45, 1.45], "Hf": [2.1]}, "height_over_the_clean_face's_outermost_heavy_atom_ang": 3.7, "binding_energy_eV": {"r²SCAN": 403.62, "HSE06": 403.65, "PBEsol": 403.8}, "shifts": [{"from": "free Hf(NMe2)4's N bonded to 2 C and Hf", "eV": {"r²SCAN": 0.66, "HSE06": 0.65, "PBEsol": 0.67}, "initial-state_part_in_r²SCAN_eV": 1.6, "final-state_part_in_r²SCAN_eV": -0.94}], "in_r²SCAN": {"bader_charge_without_and_with_the_hole_e": [-1.27, -1.21], "species'_gain_of_bader_electrons_with_the_hole": 0.25, "correction_for_the_hole's_images_already_included_eV": 2.72}}, {"line": "Ga 2p3/2", "atom": "Ga6", "which_is": "surface Ga bonded to 3 O, and to N of the species", "atoms_like_it_with_itself": 3, "bond_lengths_ang": {"O": [1.79, 1.92, 1.94], "species N": [1.96]}, "height_over_the_clean_face's_outermost_heavy_atom_ang": -0.2, "binding_energy_eV": {"r²SCAN": 1122.96, "HSE06": 1123.05, "PBEsol": 1122.75}, "shifts": [{"from": "the substrate's own line", "eV": {"r²SCAN": -0.14, "HSE06": -0.16, "PBEsol": -0.15}, "initial-state_part_in_r²SCAN_eV": 0.1, "final-state_part_in_r²SCAN_eV": -0.24}], "in_r²SCAN": {"bader_charge_without_and_with_the_hole_e": [1.82, 2.15], "range_of_the_like_atoms'_initial-state_shifts_from_this_one_eV": [-0.2, 0.2], "correction_for_the_hole's_images_already_included_eV": 2.36}}, {"line": "O 1s", "atom": "O7", "which_is": "surface O bonded to 2 Ga, and to Hf of the species", "atoms_like_it_with_itself": 2, "bond_lengths_ang": {"Ga": [1.87, 1.95], "species Hf": [2.05]}, "height_over_the_clean_face's_outermost_heavy_atom_ang": -0.1, "binding_energy_eV": {"r²SCAN": 536.32, "HSE06": 536.3, "PBEsol": 536.41}, "shifts": [{"from": "the substrate's own line", "eV": {"r²SCAN": -0.02, "HSE06": 0.01, "PBEsol": -0.02}, "initial-state_part_in_r²SCAN_eV": 0.15, "final-state_part_in_r²SCAN_eV": -0.17}], "in_r²SCAN": {"bader_charge_without_and_with_the_hole_e": [-1.29, -0.79], "range_of_the_like_atoms'_initial-state_shifts_from_this_one_eV": [0.0, 0.14], "correction_for_the_hole's_images_already_included_eV": 2.4}}], "agreement_of_the_functionals": {"shifts_whose_sign_they_agree_on": 6, "shifts_whose_sign_they_disagree_on": 0, "other_shifts_within_0.1_eV_of_zero_in_one_or_more": 1, "their_mean_span": "0.05 eV, or 5% of the shifts' mean size"}, "clean_face's_top_atoms'_binding_energies_in_r²SCAN_eV": ["O bonded to 2 Ga, 0.0 Å deep: 535.48", "Ga bonded to 3 O, 0.4 Å deep: 1123.61", "O bonded to 3 Ga, 0.0 Å deep: 536.66", "Ga bonded to 4 O, 0.4 Å deep: 1123.31", "Ga bonded to 6 O, 1.5 Å deep: 1123.10", "O bonded to 4 Ga, 1.7 Å deep: 536.50", "Ga bonded to 4 O, 1.5 Å deep: 1122.93", "O bonded to 3 Ga, 1.7 Å deep: 536.18"], "structure": {"about": "In Å, with z along the outward normal. The atoms with lines are numbered, and the rest of the species and the slab's nearest atoms follow.", "cell_ang": [[11.595, 0.0, 0.0], [-2.913, 11.854, 0.0], [0.0, 0.0, 24.0]], "atoms": ["Hf1 0.00 0.00 0.00", "N2 2.36 0.86 0.24", "N3 -0.84 2.05 0.05", "C4 -2.37 -2.01 0.63", "N5 -0.02 -0.24 2.08", "Ga6 -1.48 -2.65 -1.84", "O7 1.12 -0.37 -1.68", "C 3.07 -0.24 0.93", "C 2.84 2.11 0.83", "H 4.14 -0.22 0.71", "H 2.93 -0.14 2.01", "H 2.69 -1.22 0.62", "H 2.47 2.22 1.86", "H 2.54 2.96 0.22", "H 3.94 2.11 0.88", "C -2.33 2.01 0.19", "C -0.32 3.03 1.04", "H -2.71 0.99 0.32", "H -2.63 2.54 1.09", "H -2.86 2.52 -0.63", "H -0.42 2.66 2.05", "H -0.88 3.97 0.95", "H 0.72 3.25 0.83", "N -1.03 -2.05 -0.02", "C -0.24 -3.09 0.68", "H -3.03 -1.30 0.13", "H -2.27 -1.74 1.68", "H -2.85 -3.00 0.57", "H 0.79 -3.08 0.33", "H -0.29 -2.91 1.75", "H -0.63 -4.08 0.45", "C 0.80 -1.00 3.01", "C -1.11 0.32 2.86", "H 1.53 -1.62 2.50", "H 1.34 -0.34 3.71", "H 0.18 -1.66 3.62", "H -1.84 0.85 2.24", "H -1.67 -0.46 3.40", "H -0.75 1.03 3.62", "O -1.66 -4.42 -1.66", "Ga 2.73 0.58 -1.65", "O -0.26 -2.12 -3.23", "O -2.86 -2.15 -3.10", "Ga -0.08 -0.11 -3.20", "Ga -0.30 2.93 -1.69", "O -1.41 -0.06 -1.62", "O -4.35 3.76 -1.71", "O -1.72 4.10 -1.78", "O 1.31 3.68 -1.57", "O 1.23 -4.22 -1.69", "Ga -3.08 0.40 -2.04", "O 4.23 -0.48 -1.77", "O 4.05 4.08 -1.60", "O -4.68 -0.11 -1.63", "O -2.96 1.74 -3.28", "Ga -3.17 3.67 -3.16", "Ga -1.73 -2.27 -4.79", "Ga -1.65 -5.29 -3.20", "O -0.23 1.82 -3.19", "O 2.76 1.72 -3.10", "O 1.14 -0.13 -4.69", "O -4.54 -4.23 -1.60", "O 2.83 -2.19 -3.42"]}, "run_times": ["the ground state of a slab in VASP, in PBEsol and then r²SCAN and then HSE06, with its answer to a field (157 atoms): 5,298 s on 16 vCPUs (Intel Xeon).", "a core hole of a slab in VASP, in PBEsol and then r²SCAN and then HSE06, 7 runs (157 atoms): 2,314 to 5,550 s each on 16 vCPUs (AMD EPYC, Intel Xeon)."]}